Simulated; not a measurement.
{"formula": "MgHgSe2", "space_group": "P-4m2", "property": "point defect", "of": {"defect": "Mg on Hg's site"}, "method": {"name": "HSE06 supercell at one k-point, with the atoms held where r²SCAN+rVV10 left them after a search in PBEsol, and corrected for its size", "program": "VASP 6.6.1, with our DFT code for the band gap and the permittivities, and pydefect 0.10.1 for the correction"}, "notes": ["Charges from +2 to −2 were calculated, in a supercell of 48 atoms whose images lie 11.3 Å apart. There, at one mean-value k-point, away from Γ, VASP relaxed 14 defect structures with PBEsol, and then, with r²SCAN+rVV10, the best at each charge that the defect held. A relaxation stops, often at its first step in the second functional, once it is predicted to gain under 4 meV more in the first or 8 meV in the second, and that gain is counted. One that runs out of steps may have up to 50 meV left. The size correction (after Kumagai and Oba) uses a static permittivity of 10.6 to 14.7 by axis.", "An electron that might trap itself beside it wasn't sought. Only the nearest neighbours are listed, so longer bonds may be left out.", "The remaining notes are on the crystal's structure and ground state.", "Without spin–orbit coupling, a narrow gap in r²SCAN+rVV10 of a compound of Sb, Te, Hg or Tl can be too wide as well as too narrow."], "caution": "Some of these results are doubtful; see the notes after them.", "structure": {"cell": {"a": 4.298, "c": 5.941}, "sites": [["Mg", "1a", 0, 0, 0], ["Hg", "1c", 0.5, 0.5, 0.5], ["Se", "2g", 0, 0.5, 0.2355]], "relaxed_in": "r²SCAN+rVV10", "starting_structure": "a guess, made by putting other elements into a structure that a learned potential had relaxed, and scaling its cell"}, "values": {"host_band_gap_eV": 1.51, "stable_charges": [0], "transition_levels": []}, "ground_state": {"method": "r²SCAN+rVV10", "program": "our DFT code", "energy_above_hull_meV_per_atom": 37, "magnetic_order": "none"}, "notes_on_the_results": {"notes": ["VASP then ran HSE06 on one of the defect's structures and on the perfect cell, with the atoms held. Those are the states that were stable in r²SCAN or might become so, and the hybrid hasn't tested any other charge. The valence-band top is the perfect cell's highest level, moved by r²SCAN's step from its k-point to the true top, and the gap of 1.5 eV is HSE06's by our DFT code. These values leave out spin–orbit coupling, which narrows the ground state's gap by 0.10 eV.", "The defect is neutral at every Fermi level, with no level found in the gap. No positive state was found to be stable in the gap. No negative state was found to be stable in the gap.", "Counting from the valence-band top, the study from r²SCAN+rVV10's energies, in the same gap, has no level in the gap.", "At a charge of 0, it has 4 Se at 2.59 Å, where Hg had 4 Se at 2.66 Å.", "Another form of this crystal is 2 meV per atom lower, so this one may be unstable to a distortion that this supercell can't hold."], "on_the_method": {"known_error": "This sort of defect wasn't checked systematically, but donors' levels deeper than 0.1 eV were 0.3 eV from measured ones on average, and anion vacancies' 0.5 eV."}}, "run_times": {"this_property": ["Our DFT code, r²SCAN single point, 2 runs (4 atoms): 6 s (96 k-points) and 11 s (360 k-points) on 4 vCPUs (AMD EPYC).", "Our DFT code, r²SCAN single point with band energies, 2 runs (4 atoms, 96 k-points): 6 s (bands at 3 k-points) and 12 s (bands at 78 k-points) on 4 vCPUs (AMD EPYC).", "Our DFT code, HSE06 single point with band energies (4 atoms, 245 k-points, bands at 3 k-points): 43 s on 16 vCPUs (AMD EPYC).", "Our DFT code, r²SCAN single point with band energies (4 atoms, 245 k-points, bands at 4 k-points): 6 s on 4 vCPUs (AMD EPYC).", "Our DFT code, r²SCAN DFPT Γ-point phonons, permittivity and Born charges with their ground state (4 atoms, 192 k-points, 800-point k-mesh for the density and further k-points of its own for the field's response): 79 s on 4 vCPUs (AMD EPYC).", "Our DFT code, r²SCAN DFPT Γ-point phonons with their ground state (4 atoms, 768 k-points): 23 s on 16 vCPUs (AMD EPYC).", "pydefect, finite-size charge corrections, 14 runs: 2 to 4 s each on 4 vCPUs (AMD EPYC), summing to 34 s.", "Its runs, timed or not, include those on the perfect crystal, and the semilocal search for the defect's structures."]}}